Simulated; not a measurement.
{"formula": "Fe2B2O5", "space_group": "P-1", "property": "relaxed structure and ground state", "method": {"name": "MS2", "program": "VASP 6.6.1", "in_general": "The crystal is relaxed with density functional theory in VASP, a plane-wave PAW code, using MS2, a meta-GGA functional, with spin. DFT starts from a learned potential's guess (PET-MAD or PET-OMat) where that lies near the starting structure, and from the starting structure too where the guess goes far. A few collinear magnetic orders are tried wherever a moment survives, and the relaxation keeps the starting symmetry unless such an order lowers it. All this is at 0 K, for perfectly ordered crystals, without zero-point energy, spin–orbit coupling, a Hubbard U or long-range dispersion forces. VASP gives the energies, forces and stresses, and our own optimiser moves the atoms and the cell, with the stress corrected for the finite cutoff. In our tests, runs on one structure settled in states up to 0.17 eV per atom apart, and volumes were up to 8% too small."}, "structure": {"cell": {"a": 3.282, "b": 6.083, "c": 9.31, "alpha": 104.03, "beta": 90.62, "gamma": 91.82}, "sites": [["Fe", "2i", 0.2385, 0.3615, 0.0998], ["Fe", "2i", 0.2674, 0.7871, 0.6353], ["B", "2i", 0.304, 0.3191, 0.6455], ["B", "2i", 0.3367, 0.8754, 0.1687], ["O", "2i", 0.2094, 0.0872, 0.1777], ["O", "2i", 0.2342, 0.2715, 0.4982], ["O", "2i", 0.2585, 0.526, 0.7392], ["O", "2i", 0.2616, 0.6883, 0.0568], ["O", "2i", 0.437, 0.1381, 0.703]], "relaxed_in": "MS2", "starting_structure": "a calculated one from the Materials Project", "before_relaxation": {"space_group": "P-1", "cell": {"a": 3.212, "b": 6.18, "c": 9.302, "alpha": 104.31, "beta": 90.26, "gamma": 91.57}, "sites": [["Fe", "2i", 0.241, 0.363, 0.1009], ["Fe", "2i", 0.2489, 0.7955, 0.6412], ["B", "2i", 0.3022, 0.3229, 0.6447], ["B", "2i", 0.3427, 0.8731, 0.1682], ["O", "2i", 0.2337, 0.0867, 0.178], ["O", "2i", 0.2376, 0.2768, 0.4969], ["O", "2i", 0.2536, 0.527, 0.7396], ["O", "2i", 0.2562, 0.6892, 0.0566], ["O", "2i", 0.4327, 0.1441, 0.703]]}}, "values": {"volume_Å3_per_atom": 10.01, "density_g_per_cm3": 3.93, "formation_energy_eV_per_atom": -1.815, "band_gap_eV": 1.2, "least_direct_gap_eV": 1.21, "magnetic_order": "antiferromagnetic", "net_spin_moment_μB_per_formula_unit": 0.0, "largest_atomic_spin_moment_μB": 3.32}, "notes_on_the_results": {"notes": ["Relaxed Fe₂B₂O₅: space group P-1, 18 atoms in the primitive cell, 10.01 Å³ per atom, 3.93 g/cm³", "Neighbours: Fe1 has 6 O at 1.97 to 2.24 Å [FeO₆ octahedron, uneven bonds, angles 82 to 106°]. Fe2 has 6 O at 2.02 to 2.40 Å. B1 and B2 have 3 O at 1.35 to 1.42 Å. O1 has 1 B at 1.35 Å and 3 Fe (1 at 1.97, 1 at 2.36 and 1 at 2.40 Å). O2 has 1 B at 1.35 Å and 2 Fe at 2.02 and 2.05 Å. O3 and O4 have 1 B at 1.36 Å and 3 Fe at 2.05 to 2.24 Å. O5 has 2 B at 1.41 and 1.42 Å (134° apart) and 1 Fe at 2.13 Å. The shortest Fe–B distance is 2.68 Å and Fe–Fe 3.22 Å.", "Formation energy: −1.815 eV per atom, from ferromagnetic bcc Fe (space group Im-3m), α-rhombohedral B (space group R-3m) and O₂ molecules.", "Magnetism: antiferromagnetic, with no net moment. Spins are parallel out to 3.28 Å, and opposed in all of the Fe2–Fe2 pairs at 4.11 Å and in all at 4.13 Å. The spins form alternating (011) layers, 4.5 Å apart. The moments within atomic spheres, whose radii are about 0.4 of each atom's shortest bond and so grow with it, are Fe1 ±3.31, Fe2 ±3.32, O1 ±0.07, O2 ±0.05, O3 ±0.07, O4 ±0.07 μB.", "This is the lowest state found from 35 collinear starts. On the structure to which parallel spins first relaxed, rougher runs with fewer k-points give the states these energies in meV per Fe, by the share of pairs that are opposed: this order (none of Fe1–Fe1 at 3.21 Å, all of Fe2–Fe2 at 4.13 Å and none at 4.24 Å), −11.8; all of Fe1–Fe1 at 3.21 Å, all of Fe2–Fe2 at 4.13 Å and none at 4.24 Å, −8.6; all of Fe1–Fe1 at 3.21 Å, all of Fe2–Fe2 at 4.13 Å and all at 4.24 Å, −7.3; parallel, 0. With each relaxed and with the full k-points, this state lies 9.1 meV per Fe below parallel spins. The list leaves out further states, from −6.7 up.", "Band gap (MS2): 1.20 eV, indirect. The least direct gap is 1.21 eV. That is in the zone of the magnetic cell, which is twice as large as the crystal's primitive cell and folds its bands."]}, "run_times": {"this_calculation": ["The learned potential PET-OMat, first guess at the structure, which DFT may not use (18 atoms): 10 s on 4 vCPUs (AMD EPYC).", "VASP, MS2 single point, 12 runs (18 atoms, light settings): from 10 min (30 k-points) to 72 min (36 k-points, spin-polarised) on 4 vCPUs (AMD EPYC), summing to 7.2 h.", "VASP, MS2 single point, 34 runs: from 8.2 min (36 atoms, 15 k-points, spin-polarised, light settings) to 2.8 h (36 atoms, 60 k-points, spin-polarised) on 16 vCPUs, summing to 12 h.", "VASP, MS2 single point, 2 runs (36 atoms, 72 k-points, spin-polarised): 41 to 47 min each on 32 vCPUs (AMD EPYC).", "The learned potential PET-OMat, finite-difference Hessian to precondition DFT's relaxation, 10 runs: from 11 s (18 atoms) to 19 s (36 atoms) on 4 vCPUs (AMD EPYC), summing to 2.3 min.", "VASP, MS2 relaxation, 4 runs (18 atoms): from 6.0 min (36 k-points, 3 steps) to 2.2 h (48 k-points, spin-polarised, 8 steps) on 16 vCPUs, summing to 3.5 h.", "VASP, MS2 relaxation, 7 runs (spin-polarised): from 40 min (18 atoms, 135 k-points, 5 steps) to 5.2 h (36 atoms, 60 k-points, 4 steps) on 32 vCPUs, summing to 14 h.", "VASP, MS2 single point with band energies (36 atoms, 60 k-points, bands at 138 k-points, spin-polarised): 2.6 h on 32 vCPUs (AMD EPYC).", "Together these used 834 vCPU-hours."]}}